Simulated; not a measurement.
{"formula": "Cu7S4", "space_group": "Pnma", "property": "plasma frequency and Fermi velocity", "method": {"name": "r²SCAN", "program": "The DFT code and BoltzTraP2 26.3.1", "known_error": "In our tests on 28 metals, its plasma frequencies missed the measured ones by 13% in the median and were mostly too high, most of all in the magnets Fe and FeSn, at 1.7 and 2.6 times the measured."}, "notes": ["BoltzTraP2 interpolated the bands from 390 irreducible k-points. The sums over the Fermi surface are at 300 K, without spin–orbit coupling. The plasma frequency is Drude's, unscreened. All electrons are taken to have one mean free path λ, which isn't calculated. Correlations that make electrons heavier are left out."], "structure": {"cell": {"a": 7.829, "b": 7.911, "c": 10.788}, "sites": [["Cu", "4c", 0.0145, 0.25, 0.0904], ["Cu", "4c", 0.0134, 0.25, 0.3434], ["Cu", "4c", 0.4211, 0.25, 0.8267], ["Cu", "8d", 0.1598, 0.0199, 0.9393], ["Cu", "8d", 0.2245, 0.089, 0.662], ["S", "4c", 0.2368, 0.25, 0.4845], ["S", "4c", 0.2886, 0.25, 0.0134], ["S", "8d", 0.0077, 0.0019, 0.2321]], "relaxed_in": "r²SCAN", "starting_structure": "a measured one from the Crystallography Open Database"}, "values": {"plasma_frequency_eV": 1.82, "rms_fermi_velocity_1e5_m_per_s": 2.22, "resistivity_times_mean_free_path_1e-16_ohm_m2": 35.3, "lowest_plasma_frequency_eV": 1.09, "highest_plasma_frequency_eV": 2.62, "resistivity_times_mean_free_path_along_best_axis_1e-16_ohm_m2": 17.5, "resistivity_times_mean_free_path_along_worst_axis_1e-16_ohm_m2": 93.7}, "ground_state": {"method": "r²SCAN", "program": "dft", "energy_above_hull_meV_per_atom": 6, "magnetic_order": "none"}, "notes_on_the_results": {"notes": ["The plasma frequency is 2.62 eV along b, 1.36 along a and 1.09 along c, with a root mean square of 1.82. On their own k-mesh, these sums have 0.39 states per eV and atom at the Fermi level.", "The resistivity times λ is 17.5 × 10⁻¹⁶ Ω m² along b, 57.5 along a and 93.7 along c, with a harmonic mean of 35.3.", "The remaining notes are on the crystal's structure and ground state.", "The ground state's Fermi level lies about 0.4 eV below a gap of about 0.8 eV, with 4 holes between them for every 44 atoms."]}, "run_times": {"this_property": ["r²SCAN single point with band energies, 11 runs (44 atoms, 72 k-points): from 36 s (bands at 30 k-points) to 2.6 min (bands at 160 k-points) on 16 vCPUs (AMD EPYC), summing to 21 min.", "BoltzTraP2, band interpolation and Boltzmann transport, 4 runs (44 atoms, 11 bands): from 2 s (30 irreducible k-points) to 3 s (390 irreducible k-points) on 4 vCPUs (AMD EPYC), summing to 10 s.", "Together these used 5.6 vCPU-hours."]}}